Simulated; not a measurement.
{"formula": "LiRaAs", "space_group": "P6_3/mmc", "property": "spin–orbit splittings at the band edges", "method": {"name": "r²SCAN with spin–orbit coupling", "program": "dft", "known_error": "In our tests on 11 semiconductors with no atom heavier than tellurium, r²SCAN's split-off energies were typically 5% under the measured ones (in Carrier and Wei, arXiv:cond-mat/0403409), while its gaps are usually too narrow, and its spin splittings have had only one test against measurement (Sakano et al., arXiv:1205.3005)."}, "notes": ["The bands, and so the gap, were made self-consistent with spin–orbit coupling, with no atom moved.", "The crystal has an inversion, which with time reversal keeps every level twofold, so no band's spins are split.", "The remaining notes are on the crystal's structure and ground state.", "Nearly all the compounds of Ra from which the hull is built are copies of like elements' compounds, so a missing competing phase is likelier than usual.", "The gap in r²SCAN+rVV10 is typically 20 to 30% too narrow, by our tests.", "With spin–orbit coupling a gap in r²SCAN+rVV10 is usually too narrow, so it needn't be nearer the real one than the gap without."], "values": {"r²SCAN_gap_without_the_coupling_eV": 1.15, "r²SCAN_gap_with_the_coupling_eV": 1.04, "valence_top_at": "Γ", "conduction_bottom_at": "Γ", "valence_split_off_energy_eV": 0.35, "valence_spin_splitting_meV": 0, "valence_spin_splitting_coefficient_α_eV_Å": 0, "conduction_spin_splitting_meV": 0, "conduction_spin_splitting_coefficient_α_eV_Å": 0}, "structure": {"cell": {"a": 4.678, "c": 9.174}, "sites": [["Li", "2c", "1/3", "2/3", 0.25], ["Ra", "2a", 0, 0, 0], ["As", "2d", "1/3", "2/3", 0.75]], "relaxed_in": "r²SCAN+rVV10", "starting_structure": "a guess, made by putting other elements into another crystal's structure, with its cell estimated from like compounds, by learned potentials and a fit to DFT's volumes"}, "ground_state": {"method": "r²SCAN+rVV10", "program": "dft", "energy_above_hull_meV_per_atom": 0, "magnetic_order": "none"}, "notes_on_the_results": {"notes": ["Without the coupling, the valence edge at Γ has three levels within 9.0 meV. With it, the second pair of levels there lies 42 meV lower than the first, and the third 371 meV lower. That fits one threefold level which the crystal field has split, with a split-off energy of 350 meV, though the levels' orbitals weren't examined.", "Without the coupling, the conduction edge isn't a threefold level that lies clear of the other bands, so it gets no split-off energy."]}, "run_times": {"this_property": ["r²SCAN single point, 2 runs (6 atoms): 5 s (75 k-points) and 18 s (256 k-points) on 4 vCPUs (Intel Xeon).", "r²SCAN single point with band energies, 2 runs (6 atoms, 75 k-points): 5 s (bands at 3 k-points) and 25 s (bands at 56 k-points) on 4 vCPUs (Intel Xeon).", "r²SCAN+SOC single point with band energies (6 atoms, 75 k-points, with a search for the band edges over many further k-points): 37 s on 16 vCPUs (Intel Xeon).", "Together these used 13 vCPU-minutes."]}}